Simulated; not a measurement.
{"formula": "KCrF3", "space_group": "C2/m", "property": "band gap", "method": {"name": "HSE06, without phonons or spin–orbit coupling", "program": "dft", "known_error": "In our tests on 44 magnetic insulators of 3d metals, HSE06 missed the measured gap, mostly an edge of absorption, by 0.7 eV on average, and was usually too wide."}, "notes": ["Whether the gap is direct is judged in the zone of the magnetic cell, which is twice as large as the crystal's primitive cell and folds its bands.", "Excitations within a partly filled d shell can absorb light far below this gap.", "The remaining notes are on the crystal's structure and ground state.", "r²SCAN+U can choose the wrong magnetic order, or give one to a crystal that really has none."], "caution": "The crystal's structure or ground state is in some doubt; see the notes after the results.", "structure": {"cell": {"a": 7.893, "b": 8.657, "c": 5.813, "beta": 132.88}, "sites": [["K", "4g", 0, 0.2477, 0], ["Cr", "2c", 0, 0, 0.5], ["Cr", "2d", 0, 0.5, 0.5], ["F", "4h", 0, 0.2278, 0.5], ["F", "4i", 0.2071, 0, 0.4138], ["F", "4i", 0.3127, 0, 0.0447]], "relaxed_in": "r²SCAN+U (U = 1 eV on Cr)", "starting_structure": "a measured one from the Crystallography Open Database"}, "values": {"band_gap_eV": 3.71, "gap_type": "indirect, but nearly direct", "least_direct_gap_eV": 3.73, "sizes_of_the_largest_moments_within_atomic_spheres_μB": {"Cr": 3.12}}, "measured": ["Measured: ordered moment 3.34 μB (for Cr, at 10 K, by neutron diffraction, on a polycrystal).", "Measured: ordered moment 3.34 μB (monoclinic perovskite (I112/m), for Cr, 10 K, neutron powder diffraction)."], "ground_state": {"method": "r²SCAN+U", "program": "dft", "energy_above_hull_meV_per_atom": 43, "band_gap_eV": 2.1, "magnetic_order": "antiferromagnetic"}, "notes_on_the_results": {"notes": ["The remaining notes are on the crystal's structure and ground state.", "The lowest calculated mixture of competing phases rests on the fitted energy of Cr, with which that metal's compounds are usually off by 0.1 eV for each of its atoms, and seldom by over 0.3. Alloys and other metal-rich compounds of Cr are left out in r²SCAN+U, and one of them might lower the mixture."]}, "run_times": {"this_property": ["HSE06 single point with band energies (20 atoms, 30 k-points, bands at 6 k-points, spin-polarised): 56 s on 16 vCPUs (AMD EPYC)."]}}